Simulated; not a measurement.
{"formula": "CoMn5(PO4)6", "space_group": "P1", "property": "Bader charges", "method": {"name": "r²SCAN+U (U = 2.3 eV on Co and 1.7 eV on Mn), with Bader's analysis of the density", "program": "our DFT code", "known_error": "In our tests on over 100 crystals, our DFT code's and VASP's mean charges of an element differed by 0.01 e in the median, and by about 0.3 e at most, in perchlorates, where our DFT code's match a calculation with all the electrons."}, "notes": ["Sites are numbered by element in the order of the structure's list, and are given only where an element's atoms differ by 0.05 e or more.", "A Bader charge is not an oxidation state: in a salt it's usually smaller, and in an alloy it also counts how the atoms share the space.", "Our own script averages the atoms' charges, and gives any maximum of the density on a bond between two like atoms of a non-metal or metalloid to those atoms.", "The remaining notes are on the crystal's structure and ground state.", "In our tests on oxides, the gap in r²SCAN with a U missed measured ones by 0.5 eV on average, and was about as often too wide as too narrow.", "r²SCAN+U can choose the wrong magnetic order, or give one to a crystal that really has none.", "With a U, an order of the d orbitals can distort a crystal far more than it really does."], "caution": "The crystal's structure or ground state is in some doubt; see the notes after the results.", "values": {"mean_charges_e": {"Co": 1.89, "Mn": 1.91, "P": 3.9, "O": -1.45}, "charges_of_unlike_sites_e": {"Mn1": 1.99, "Mn2": 1.65, "Mn3": 2.15, "Mn4": 2.14, "Mn5": 1.64, "O1": -1.41, "O2": -1.42, "O3": -1.53, "O4": -1.48, "O5": -1.46, "O6": -1.48, "O7": -1.49, "O8": -1.5, "O9": -1.41, "O10": -1.42, "O11": -1.42, "O12": -1.48, "O13": -1.46, "O14": -1.52, "O15": -1.42, "O16": -1.43, "O17": -1.43, "O18": -1.42, "O19": -1.43, "O20": -1.43, "O21": -1.48, "O22": -1.47, "O23": -1.45, "O24": -1.41}, "mean_basin_volumes_Å3": {"Co": 7.5, "Mn": 8.7, "P": 2.8, "O": 14.9}}, "structure": {"cell": {"a": 8.387, "b": 8.428, "c": 8.469, "alpha": 60.33, "beta": 60.34, "gamma": 89.55}, "sites": [["Co", "1a", 0, 0, 0], ["Mn", "1a", 0.3645, 0.7888, 0.4191], ["Mn", "1a", 0.4286, 0.1397, 0.7182], ["Mn", "1a", 0.5051, 0.501, 0.9963], ["Mn", "1a", 0.8637, 0.2847, 0.4247], ["Mn", "1a", 0.9378, 0.6453, 0.7103], ["P", "1a", 0.1787, 0.3894, 0.9304], ["P", "1a", 0.183, 0.6796, 0.2106], ["P", "1a", 0.1913, 0.1093, 0.4922], ["P", "1a", 0.6824, 0.8912, 0.5054], ["P", "1a", 0.6845, 0.6009, 0.2115], ["P", "1a", 0.6872, 0.1909, 0.9108], ["O", "1a", 0.0009, 0.1432, 0.5254], ["O", "1a", 0.002, 0.5199, 0.3272], ["O", "1a", 0.151, 0.5514, 0.7639], ["O", "1a", 0.1673, 0.6898, 0.3945], ["O", "1a", 0.1777, 0.9157, 0.5127], ["O", "1a", 0.1959, 0.8746, 0.0343], ["O", "1a", 0.2013, 0.2266, 0.8945], ["O", "1a", 0.2076, 0.089, 0.673], ["O", "1a", 0.3664, 0.4573, 0.9012], ["O", "1a", 0.3709, 0.2708, 0.2724], ["O", "1a", 0.3711, 0.6452, 0.0862], ["O", "1a", 0.4966, 0.8429, 0.5268], ["O", "1a", 0.4997, 0.6303, 0.3479], ["O", "1a", 0.5055, 0.032, 0.1139], ["O", "1a", 0.6742, 0.0593, 0.5381], ["O", "1a", 0.6765, 0.4017, 0.383], ["O", "1a", 0.6815, 0.2196, 0.7171], ["O", "1a", 0.69, 0.5812, 0.0352], ["O", "1a", 0.6906, 0.7233, 0.6953], ["O", "1a", 0.6955, 0.387, 0.8873], ["O", "1a", 0.8656, 0.9403, 0.2957], ["O", "1a", 0.8681, 0.7601, 0.0798], ["O", "1a", 0.8742, 0.1603, 0.8882], ["O", "1a", 0.9982, 0.3156, 0.1583]], "relaxed_in": "r²SCAN+U (U = 2.3 eV on Co and 1.7 eV on Mn)", "starting_structure": "a calculated one from the Materials Project"}, "ground_state": {"method": "r²SCAN+U", "program": "our DFT code", "energy_above_hull_meV_per_atom": 58, "magnetic_order": "ferrimagnetic", "kind_of_order_is_decided_in_this_method": false}, "notes_on_the_results": {"notes": ["The remaining notes are on the crystal's structure and ground state.", "The crystal's relaxation began in space group R3 with 36 atoms in the primitive cell, and didn't keep that symmetry."]}, "run_times": {"this_property": ["Our DFT code, r²SCAN+U single point with Bader charges (36 atoms, 5×5×5 k-mesh, spin-polarised): 4.5 min on 16 vCPUs (AMD EPYC)."]}}